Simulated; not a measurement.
{"formula": "BiInS3", "space_group": "P2_1/m", "property": "Seebeck coefficient against doping and temperature", "of": {"carriers": "holes"}, "method": {"name": "Boltzmann equation at a constant relaxation time, on r²SCAN's bands with spin–orbit coupling and without rVV10", "program": "The DFT code and BoltzTraP2 26.3.1", "known_error": "In our only tests with gaps over 1 eV in r²SCAN, on three oxides and TiCoSb, whose gaps reach 2.2 eV, it fell short of all 14 measured coefficients, typically by a third. Our checks add no k-points between the lines that a note describes, so a value can occasionally be off by several times what they show, above all where many bands cross near an edge, as in a supercell."}, "notes": ["Each mass is that of one parabolic band with as many holes and the same conductivity or Seebeck coefficient. Those are of the holes alone, and count the undoped crystal's own among them.", "The values without an axis are for grains of all orientations side by side. In so low a symmetry the axes are the conductivity's principal ones, which are found anew at each doping and temperature.", "While one sign of carrier conducts, the coefficient depends on how the relaxation time changes with energy, and not on its length. The second set of values has scattering in proportion to the density of states, which in doped crystals missed measurements by more, nearly always falling short, and sometimes had the wrong sign.", "The highest power factor is sought among the dopings of 10¹⁷ to 10²¹ per cm³ that give the coefficient the carriers' own sign, and leave the Fermi level within 0.5 eV of the gap.", "Doping only moves the Fermi level in the static crystal's bands, which is crude at 10²¹ per cm³. Phonon drag and polarons are left out, and whether the crystal can be so doped or so heated isn't calculated.", "The remaining notes are on the crystal's structure and ground state.", "Without spin–orbit coupling, the gap in r²SCAN+rVV10 of a compound of Pb, Bi or Po can be far wider than the real one, as it is in PbTe and Bi₂Te₃.", "With spin–orbit coupling a gap in r²SCAN+rVV10 is usually too narrow, so it needn't be nearer the real one than the gap without."], "caution": "Some of these results are doubtful; see the notes after them.", "structure": {"cell": {"a": 6.535, "b": 3.887, "c": 9.791, "beta": 92.66}, "sites": [["Bi", "2e", 0.1092, 0.25, 0.3512], ["In", "2e", 0.7436, 0.25, 0.9946], ["S", "2e", 0.0713, 0.25, 0.851], ["S", "2e", 0.4269, 0.25, 0.1474], ["S", "2e", 0.748, 0.25, 0.4799]], "relaxed_in": "r²SCAN+rVV10", "starting_structure": "a calculated one from the Materials Project"}, "values": {"net_doping_per_cm3": [1e+18, 1e+19, 1e+20, 1e+21], "seebeck_coefficient_microvolt_per_K": {"300 K": [661, 463, 266, 86], "600 K": [728, 529, 331, 139], "900 K": [643, 565, 368, 172]}, "seebeck_coefficient_with_scattering_by_density_of_states_microvolt_per_K": {"300 K": [636, 438, 244, 77], "600 K": [709, 511, 314, 124], "900 K": [42, 532, 348, 152]}, "seebeck_coefficient_by_axis_microvolt_per_K": {"best conducting": {"300 K": [653, 455, 257, 95], "600 K": [732, 534, 335, 135], "900 K": [583, 558, 360, 158]}, "second": {"300 K": [670, 472, 276, 74], "600 K": [718, 520, 322, 134], "900 K": [675, 561, 365, 173]}, "third": {"300 K": [660, 462, 266, 90], "600 K": [742, 543, 346, 161], "900 K": [718, 592, 395, 204]}}, "conductivity_over_relaxation_time_1e18_per_ohm_m_s": {"300 K": [0.026, 0.26, 2.6, 23], "600 K": [0.023, 0.23, 2.3, 22], "900 K": [0.024, 0.21, 2.1, 20]}, "conductivity_over_relaxation_time_by_axis_1e18_per_ohm_m_s": {"best conducting": {"300 K": [0.035, 0.35, 3.5, 32], "600 K": [0.03, 0.3, 3.0, 29], "900 K": [0.031, 0.27, 2.7, 25]}, "second": {"300 K": [0.031, 0.31, 3.1, 28], "600 K": [0.029, 0.29, 2.9, 26], "900 K": [0.03, 0.26, 2.6, 24]}, "third": {"300 K": [0.011, 0.11, 1.1, 9.9], "600 K": [0.01, 0.1, 1.0, 10], "900 K": [0.011, 0.1, 1.0, 10]}}, "undoped_seebeck_coefficient_microvolt_per_K": {"600 K": -291, "900 K": -132}, "undoped_seebeck_coefficient_with_scattering_by_density_of_states_microvolt_per_K": {"600 K": -866, "900 K": -554}, "undoped_seebeck_coefficient_by_axis_microvolt_per_K": {"best conducting": {"600 K": -462, "900 K": -286}, "second": {"600 K": -102, "900 K": 20}, "third": {"600 K": -38, "900 K": 160}}, "undoped_conductivity_over_relaxation_time_1e18_per_ohm_m_s": {"600 K": 0.00023, "900 K": 0.013}, "undoped_conductivity_over_relaxation_time_by_axis_1e18_per_ohm_m_s": {"best conducting": {"600 K": 0.00038, "900 K": 0.021}, "second": {"600 K": 0.00023, "900 K": 0.013}, "third": {"600 K": 7.9e-05, "900 K": 0.0045}}, "undoped_carriers_of_each_sign_per_cm3": {"600 K": 3200000000000000.0, "900 K": 2.2e+17}, "fermi_level_below_the_valence_band_top_eV": {"300 K": [-0.14, -0.08, -0.02, 0.09], "600 K": [-0.33, -0.21, -0.08, 0.07], "900 K": [-0.53, -0.35, -0.17, 0.04]}, "conductivity_mass_in_electron_masses": {"300 K": [1.1, 1.1, 1.1, 1.2], "600 K": [1.2, 1.2, 1.2, 1.3], "900 K": [1.3, 1.3, 1.3, 1.4]}, "seebeck_mass_in_electron_masses": {"300 K": [3.7, 3.7, 3.6, 3.0], "600 K": [3.1, 3.1, 3.0, 2.7], "900 K": [2.7, 2.7, 2.7, 2.5]}, "highest_power_factor_over_relaxation_time_1e10_W_per_m_K2_s": {"300 K": 23, "600 K": 43, "900 K": 59}, "doping_at_that_power_factor_per_cm3": {"300 K": 3e+20, "600 K": 7e+20, "900 K": 9e+20}, "seebeck_coefficient_at_that_power_factor_microvolt_per_K": {"300 K": 165, "600 K": 173, "900 K": 178}, "gap_of_these_bands_eV": 1.1}, "ground_state": {"method": "r²SCAN+rVV10", "program": "dft", "energy_above_hull_meV_per_atom": 29, "magnetic_order": "none"}, "notes_on_the_results": {"notes": ["The undoped crystal's own electrons and holes change the coefficient by 10 μV/K or more up to 10¹⁸ per cm³ at 900 K, and the second set's often at heavier doping and lower temperature too. Those values hang on the gap, and on giving electrons and holes the same relaxation time. r²SCAN usually makes a gap too narrow. HSE06 gives these bands a gap of 1.39 eV.", "The bands have a gap of 1.10 eV, against a gap of 1.60 eV without spin–orbit coupling.", "Within 0.3 eV of their top, the valence bands have maxima at a point near k = (0.15, 0.22, 0.47) (4 valleys), at a point near k = (0, 0.19, 0.5) (2 valleys, 0.15 eV lower) and at a point near k = (0.5, 0.14, 0) (2 valleys, 0.21 eV lower). Here k is in the reciprocal axes of the conventional cell. Valleys with a barrier of under 15 meV between them count as one. Where two bands cross, the interpolation can make the crossing look like a valley.", "The sums count the calculated bands' states within 1.2 eV of the band edges, with BoltzTraP2's limit on the Fermi function's argument (fd._FD_XMAX) set to 60. For the second set, our script finds the mean squared velocity at each energy in bins of 0.005 meV, on up to eight randomly shifted k-meshes.", "BoltzTraP2 interpolated the bands from 1,272 k-points that symmetry leaves distinct, and misses further points near the edges by about 1 meV. The crystal's lattice planes lie up to 9.8 Å apart, so each k-point near a band edge was put on a line of 12 across the zone, at right angles to those planes. As a check, the sums were repeated with lines of half as many, and with a Fourier series that is smoother from one line to the next, each time with other random shifts. That changes the given tables of Seebeck coefficients and conductivities by 2% or less, with a coefficient's size taken as at least 86 μV/K and at most 500.", "The undoped values hang on the gap, and the coefficient above all on the assumption that electrons and holes have the same relaxation time. At 600 K they hold only for a perfect crystal, since a real one's defects can outnumber so few carriers. At 300 K so few carriers cross the gap that they aren't given.", "The remaining notes are on the crystal's structure and ground state.", "The crystal lies 29 meV per atom above another structure of this formula, one built by analogy with a form of InSbS₃, in space group Pnma."]}, "run_times": {"this_property": ["r²SCAN single point, 2 runs (10 atoms): 7 s (36 k-points) and 39 s (150 k-points) on 4 vCPUs.", "r²SCAN single point with band energies (10 atoms, 36 k-points, bands at 102 k-points): 7 s on 16 vCPUs (Intel Xeon).", "r²SCAN single point with band energies, 3 runs (10 atoms, 36 k-points): from 11 s (bands at 35 k-points) to 15 s (bands at 46 k-points) on 4 vCPUs (Intel Xeon), summing to 40 s.", "r²SCAN+SOC single point with band energies, 3 runs (10 atoms, 36 k-points): from 12 s (bands at 48 k-points) to 30 s (bands at 238 k-points) on 16 vCPUs (AMD EPYC), summing to 70 s.", "r²SCAN+SOC single point with band energies, 4 runs (10 atoms, 36 k-points): from 40 s (bands at 193 k-points) to 70 s (bands at 192 k-points) on 16 vCPUs (Intel Xeon), summing to 3.3 min.", "BoltzTraP2, band interpolation and Boltzmann transport, 3 runs (10 atoms, 11 bands): from 20 s to 21 s (both of those: 1,272 irreducible k-points) on 4 vCPUs (Intel Xeon), summing to 62 s.", "BoltzTraP2, band interpolation and search for valleys (10 atoms, 11 bands, 509 irreducible k-points): 3 s on 4 vCPUs (AMD EPYC).", "Together these used 83 vCPU-minutes."]}}